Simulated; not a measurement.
{"material": "amorphous Hf₇₀Ta₁₆Si₁₄ oxide", "nominal_atomic_percent": {"Hf": 22.73, "O": 67.53, "Si": 4.55, "Ta": 5.19}, "how_its_cells_were_made": "The learned potential PET-MAD-S 1.6 cooled 6 melts of about 100 atoms (starting temperature 4300 to 4400 K) at 94 to 97 K/ps, with its pressure corrected to DFT's, to 45% of their starting temperature, and then to 300 K in a few ps. VASP, in r²SCAN+rVV10 without spin, then relaxed each glass's atoms and volume at 0 K. Springs kept the hot anions from pairing. So fast a quench leaves more disorder than a real glass has, and the composition may really crystallise or unmix.", "cell": "Number 6 of 6. One cell's values scatter about the glass's.", "atoms_in_the_cell": {"Hf": 22, "O": 69, "Si": 5, "Ta": 6}, "structure": {"method": "A learned potential's quench, last relaxed in r²SCAN+rVV10 by our DFT code.", "cubic_cell_side_angstrom": 10.846, "positions_angstrom": {"Hf": [[4.21, 9.55, 8.37], [0.97, 7.46, 10.7], [2.07, 3.1, 6.25], [2.21, 1.15, 9.42], [6.6, 4.34, 2.5], [0.63, 7.5, 3.73], [2.13, 3.81, 3.29], [10.52, 9.73, 8.95], [10.62, 5.6, 6.18], [7.37, 1.21, 3.78], [3.85, 6.38, 2.16], [4.36, 8.64, 4.84], [7.87, 8.24, 6.14], [2.03, 0.22, 3.73], [5.48, 6.3, 8.39], [7.0, 0.63, 7.61], [7.34, 9.05, 9.96], [1.61, 9.03, 6.52], [8.67, 7.05, 1.29], [9.9, 10.36, 5.07], [9.71, 4.22, 3.55], [10.15, 10.04, 1.75]], "O": [[1.66, 5.54, 10.16], [4.9, 5.7, 6.62], [4.13, 6.6, 4.24], [1.07, 8.14, 8.82], [5.96, 9.13, 0.75], [7.48, 7.91, 2.63], [4.73, 8.51, 2.7], [1.56, 2.02, 0.24], [2.58, 10.03, 2.04], [5.71, 5.99, 1.8], [5.77, 2.3, 2.91], [5.95, 4.7, 4.35], [10.58, 7.74, 1.8], [8.62, 9.26, 0.68], [0.26, 3.41, 2.16], [8.48, 5.22, 2.15], [4.66, 4.77, 9.36], [4.72, 0.41, 1.32], [1.75, 2.12, 4.54], [4.59, 7.86, 9.28], [9.94, 6.5, 10.46], [3.37, 4.25, 4.95], [8.55, 0.02, 9.18], [10.42, 3.36, 9.81], [4.22, 2.19, 10.3], [0.56, 0.83, 2.38], [0.71, 4.31, 4.75], [10.19, 5.25, 8.24], [3.37, 10.31, 10.14], [2.91, 1.98, 2.53], [0.44, 9.52, 0.04], [8.94, 0.03, 3.2], [9.81, 1.35, 0.65], [0.14, 2.72, 6.89], [1.06, 10.74, 5.49], [10.5, 9.55, 6.99], [7.62, 2.57, 10.05], [3.7, 1.92, 6.41], [1.56, 4.98, 7.17], [8.91, 6.64, 6.85], [2.19, 2.9, 8.46], [1.84, 6.05, 2.9], [0.78, 7.28, 5.82], [6.26, 1.42, 5.5], [9.29, 8.5, 4.8], [5.18, 10.57, 6.82], [2.94, 7.69, 0.77], [3.68, 4.31, 2.04], [6.44, 10.36, 3.2], [8.18, 2.97, 3.15], [9.13, 4.04, 5.62], [6.05, 10.33, 9.04], [2.33, 8.73, 4.47], [4.0, 10.82, 4.59], [5.92, 3.49, 0.76], [0.3, 9.56, 3.46], [7.47, 7.04, 10.49], [9.06, 8.37, 8.97], [5.88, 2.25, 8.11], [2.37, 10.48, 7.93], [6.97, 7.72, 8.07], [0.21, 0.86, 9.08], [7.22, 5.14, 8.78], [3.6, 8.45, 6.74], [6.19, 8.09, 5.24], [10.0, 6.12, 4.14], [8.02, 10.25, 6.35], [8.62, 2.13, 7.66], [9.17, 1.5, 5.21]], "Si": [[9.48, 2.61, 6.35], [6.34, 8.99, 2.37], [4.71, 0.9, 5.75], [4.65, 5.28, 5.09], [0.35, 2.0, 1.3]], "Ta": [[3.9, 9.52, 0.94], [0.97, 4.38, 8.94], [8.66, 6.42, 8.85], [9.26, 1.87, 9.64], [5.72, 3.27, 9.65], [4.46, 2.23, 1.5]]}}, "density": {"method": "The volume that VASP's r²SCAN+rVV10 gave after the learned potential's quench.", "known_error": "It was 4% from the measured density (root mean square) in 45 oxide glasses and dense films.", "g_per_cm3": 8.14}, "thermal_conductivity": {"method": "Calculated by the harmonic theory of Allen and Feldman, in r²SCAN+rVV10 without spin, by our plane-wave PAW DFT code. That relaxed the cell's atoms again at its volume, to 0.003 eV/Å, and found its force constants by perturbation theory, at 500 eV and Γ. They were interpolated to 4×4×4 wavevectors, with the long-ranged forces of the Born charges. A mode's diffusivity sums its couplings to the others by the heat flux, and we gave that sum's delta function a Gaussian's standard deviation of 1.2 meV, which is four spacings of the lower half of the modes. The modes have Bose–Einstein statistics, and the structure is frozen at every temperature. Anharmonicity, the long free paths of sound waves, any electrons' heat and a film's interfaces are left out.", "known_error": "It usually reads low, and it failed its check on films. For about 55 bulk oxide glasses at room temperature, it gave a median 0.8 of the measured value, and 0.65 to 1.1 for eight in ten. About a quarter of those were measured as diffusivities, which we multiplied by our own heat capacities. For 19 oxide and nitride films the median was 0.8 too, but that range was 0.5 to 1.6, and it predicted the changes between one laboratory's films no better than assuming none. In–Zn and In–Ga–Zn oxides read 0.45 to 0.75, and no oxide of Hf or Zr could be checked. Other temperatures are nearly unchecked, and the cold values can be much lower still, as Si₃N₄'s was at 100 K.", "at_300_k_w_per_m_k": 0.733, "along_x_y_and_z_at_300_k_w_per_m_k": [0.725, 0.739, 0.735], "by_temperature_w_per_m_k": {"100 K": 0.353, "150 K": 0.489, "200 K": 0.595, "250 K": 0.674, "300 K": 0.733, "400 K": 0.809, "500 K": 0.853, "600 K": 0.88}}, "dielectric_response": {"method": "Perturbation theory in r²SCAN+rVV10 by our DFT code, on a shifted 2×2×2 mesh, with the ions' part from the harmonic modes at Γ. One soft mode can dominate that part in a cell.", "known_error": "These weren't themselves checked against measurements. In 356 oxide cells both constants were a median 2% above those of a method in VASP, whose static constant erred by about 25% against measured oxides. That one was 1.6 to 1.8 times too high for five of nine films with much La or Zr, and only 0.4 to 0.6 of the four highest measured constants, those of Nb₂O₅, SrTa₂O₆, LaLuO₃ and a bismuth borate.", "electronic_dielectric_constant": 4.08, "static_dielectric_constant": 16.8, "mean_born_charges_e": {"Hf": 4.98, "O": -2.36, "Si": 3.61, "Ta": 5.92}}, "run_times": ["r²SCAN+rVV10 relaxation, perturbation theory with a field and Allen–Feldman sums in our DFT code (102 atoms): 1,101 s on 16 vCPUs (AMD EPYC)."]}